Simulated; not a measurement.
{"formula": "CuPdRhS4", "space_group": "Imma", "property": "relaxed structure and formation energy", "method": {"name": "r²SCAN", "program": "dft", "known_error": "On compounds other than oxides and halides in our tests, it missed measured formation enthalpies by 0.06 eV per atom and volumes by 1.6% on average. Its competing phases and elements may have used any of our builds. Put on one zero, their energies agreed within 0.13 meV per atom in nine of ten, but about one magnetic run in fifty ended in another state."}, "notes": ["A learned potential took the relaxation's first steps, and DFT finished it. No distortion of lower symmetry was looked for, except any that an order of spins or orbitals brings, so the crystal may be unstable against one.", "The hull is built from a list of measured and predicted phases of these elements, in the same method. Most of those were relaxed by a learned potential and then loosely by DFT, which in a few left the potential's cell as it was.", "In our tests the cohesive energies of 22 transition metals missed by 0.4 eV per atom on average, and a compound carries its elements' errors in proportion.", "A label such as S1 counts that element's sites, in the structure's order.", "Our list of phases has no other structure of this formula, so none was compared.", "r²SCAN puts Cu's and Ag's filled d levels too high, so such a compound's gap is typically 0.6 to 1.1 eV too narrow, and can close."], "caution": "Some of these results are doubtful; see the notes after them.", "values": {"formation_energy_eV_per_atom": -0.482, "energy_above_hull_meV_per_atom": 0, "cohesive_energy_eV_per_atom": 4.09, "band_gap_eV": 0.08, "gap_is_direct": false, "least_direct_gap_eV": 0.11, "density_g_per_cm3": 5.53, "volume_Å3_per_atom": 17.2, "magnetic_order": "none", "dimensions_of_bonding": 3, "is_polar": false, "nearest_neighbours_Å": {"Cu–S": 2.29, "Rh–S": 2.37, "Pd–S": 2.4}, "neighbours": {"Cu": "4 S at 2.29 Å [CuS₄ tetrahedron]", "Pd": "6 S at 2.40 Å [PdS₆ octahedron, angles 85 to 95°]", "Rh": "6 S at 2.37 Å [RhS₆ octahedron, angles 85 to 95°]", "S1": "1 Cu at 2.29 Å, 2 Rh at 2.37 Å and 1 Pd at 2.40 Å", "S2": "1 Cu at 2.29 Å, 1 Rh at 2.37 Å and 2 Pd at 2.40 Å"}, "shortest_distances_of_other_pairs_Å": {"Rh–Rh": 3.49, "Pd–Rh": 3.49, "Pd–Pd": 3.5}, "lowest_mixture_of_other_formulas": [{"formula": "CuRh2S4", "space_group": "Fd-3m", "share_of_atoms": 0.5, "formation_energy_eV_per_atom": -0.576, "structure_is_from": "the Materials Project"}, {"formula": "PdS2", "space_group": "Pbca", "share_of_atoms": 0.214, "formation_energy_eV_per_atom": -0.344, "structure_is_from": "the Materials Project"}, {"formula": "PdS", "space_group": "P4_2/m", "share_of_atoms": 0.143, "formation_energy_eV_per_atom": -0.467, "structure_is_from": "the Materials Project"}, {"formula": "CuS", "space_group": "R-3m", "share_of_atoms": 0.143, "formation_energy_eV_per_atom": -0.293, "structure_is_from": "our own calculations"}], "energy_above_that_mixture_meV_per_atom": -12}, "structure": {"cell": {"a": 6.974, "b": 7.003, "c": 9.859}, "sites": [["Cu", "4e", 0, 0.25, 0.6275], ["Pd", "4a", 0, 0, 0], ["Rh", "4c", 0.25, 0.25, 0.25], ["S", "8h", 0, 0.0212, 0.2428], ["S", "8i", 0.2347, 0.25, 0.01]], "relaxed_in": "r²SCAN", "before_relaxation": {"source": "a calculated one from the Alexandria database", "space_group": "Imma", "cell": {"a": 7.039, "b": 7.059, "c": 9.943}, "sites": [["Cu", "4e", 0, 0.25, 0.6275], ["Pd", "4a", 0, 0, 0], ["Rh", "4c", 0.25, 0.25, 0.25], ["S", "8h", 0, 0.0226, 0.2426], ["S", "8i", 0.2338, 0.25, 0.0107]]}}, "notes_on_the_results": {"notes": ["With a gap as narrow as this crystal's, r²SCAN can put the wrong valley lowest, as it does in Ge.", "Through its 4 S, Cu shares corners with 6 Pd and 6 Rh. Through its 6 S, Pd shares edges with 2 Pd and 4 Rh, and corners with 6 Cu. Through its 6 S, Rh shares edges with 4 Pd and 2 Rh, and corners with 6 Cu.", "The formation energy is relative to fcc Cu, fcc Pd (ferromagnetic in r²SCAN, unlike the real metal; the moments lower that metal by about 10 meV per Pd atom), fcc Rh and orthorhombic S₈.", "The CuS in the mixture lies 8 meV per atom below a measured form, which is in space group P6_3/mmc (COD 9009723).", "The relaxed crystal is itself among the listed phases, one from Alexandria.", "No lower state came from starting with parallel or opposed spins.", "The band gap is indirect, from a point near k = (0, 0, 0.67) to the zone-boundary point k = (0, 0, 1). At their nearest, the two edges' k-points lie 0.21 Å⁻¹ apart. The least direct gap lies at the zone-boundary point k = (0, 0, 1). Here k is in the reciprocal axes of the conventional cell."]}, "run_times": {"relaxation_and_ground_state": ["The learned potential PET-MAD, first guess at the structure, which DFT may not use (14 atoms): 11 s on 4 vCPUs (AMD EPYC).", "r²SCAN single point, 6 runs (14 atoms): from 11 s (5×5×5 k-mesh, light settings) to 20 s (5×5×5 k-mesh, spin-polarised, light settings) on 4 vCPUs (AMD EPYC), summing to 93 s.", "r²SCAN single point, 6 runs: from 10 s (14 atoms, 7×7×7 k-mesh) to 35 s (28 atoms, 64 k-points, spin-polarised, light settings) on 16 vCPUs (AMD EPYC), summing to 1.8 min.", "r²SCAN relaxation (14 atoms, 180 k-points, 5 steps): 13 s on 16 vCPUs (AMD EPYC).", "r²SCAN single point with band energies (14 atoms, 5×5×5 k-mesh, bands at 97 k-points): 12 s on 16 vCPUs (AMD EPYC).", "r²SCAN single point with band energies (14 atoms, 5×5×5 k-mesh, bands at 34 k-points): 20 s on 4 vCPUs (AMD EPYC).", "Together these used 44 vCPU-minutes."]}}